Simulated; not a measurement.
{"formula": "CuZnPdF6", "space_group": "P-31c", "property": "infrared spectrum", "method": {"name": "r²SCAN, from the harmonic vibrations at Γ and the Born charges, with those charges from Berry phases, and with the electronic permittivity in HSE06", "program": "dft", "known_error": "In our tests of r²SCAN on 200 measured infrared and Raman lines of 41 crystals, half of the frequencies were within 1.6% and nine in ten within 7%, soft ones worst, but no intensity was compared with a measurement; none of those tests was on a magnet."}, "notes": ["In our tests HSE06's electronic permittivity was 5% below the measured one in MnO, and 7 to 25% below PBEsol+U's in four oxides.", "By symmetry, the optical modes are 3A1g + 8Eg, seen in Raman spectra alone; 5A2u + 9Eu, seen in infrared spectra alone; and 4A1u + 5A2g, seen in neither.", "Only a few kinds of bond are examined in naming a mode's motion, so it may also stretch others.", "The magnetic order has less symmetry than the atoms, and the modes are averaged over its domains, so any splitting that it causes is left out.", "The lines are at their harmonic, transverse frequencies. Stability away from Γ wasn't calculated. Intensities are areas, averaged over directions and for a mole of the formula as it's written. A relative one has the largest as 100, and is null where symmetry forbids the line. Brackets give the direction of the field that is absorbed. Only the main shares of the kinetic energy are given.", "The remaining notes are on the crystal's structure and ground state.", "r²SCAN can choose the wrong magnetic order, or give one to a crystal that really has none."], "caution": "The crystal's structure or ground state is in some doubt; see the notes after the results.", "values": {"infrared_active_lines": 14, "strongest_line_cm-1": 357, "its_intensity_km_per_mol": 1228, "total_intensity_km_per_mol": 2095, "highest_polar_longitudinal_frequency_cm-1": 495, "lines": [{"frequency_cm-1": 100, "symmetry": "Eg", "relative_intensity": null, "raman_active": true, "kinetic_energy": "F 40%, Zn 32%, Cu 29%"}, {"frequency_cm-1": 107, "symmetry": "A2g", "relative_intensity": null, "raman_active": false, "kinetic_energy": "Zn 56%, Cu 29%"}, {"frequency_cm-1": 109, "symmetry": "Eu (⊥ c)", "relative_intensity": 0, "raman_active": false, "kinetic_energy": "Pd 58%, F 41%"}, {"frequency_cm-1": 116, "symmetry": "A2g", "relative_intensity": null, "raman_active": false, "kinetic_energy": "F 51%, Cu 34%, Zn 15%"}, {"frequency_cm-1": 120, "symmetry": "A2u (∥ c)", "relative_intensity": 2, "raman_active": false, "kinetic_energy": "Zn 42%, Cu 34%, F 20%"}, {"frequency_cm-1": 142, "symmetry": "A2u (∥ c)", "relative_intensity": 2, "raman_active": false, "kinetic_energy": "F 55%, Pd 33%"}, {"frequency_cm-1": 156, "symmetry": "Eu (⊥ c)", "relative_intensity": 1, "raman_active": false, "kinetic_energy": "F 64%, Pd 18%"}, {"frequency_cm-1": 160, "symmetry": "A1u", "relative_intensity": null, "raman_active": false, "kinetic_energy": "Pd 93%"}, {"frequency_cm-1": 161, "symmetry": "Eg", "relative_intensity": null, "raman_active": true, "kinetic_energy": "F 85%"}, {"frequency_cm-1": 186, "symmetry": "Eu (⊥ c)", "relative_intensity": 0, "raman_active": false, "kinetic_energy": "Pd 52%, Zn 21%"}, {"frequency_cm-1": 202, "symmetry": "Eu (⊥ c)", "relative_intensity": 13, "raman_active": false, "kinetic_energy": "F 86%"}, {"frequency_cm-1": 206, "symmetry": "Eg", "relative_intensity": null, "raman_active": true, "kinetic_energy": "F 83%, Zn 16%"}, {"frequency_cm-1": 221, "symmetry": "A1u", "relative_intensity": null, "raman_active": false, "kinetic_energy": "F 100%"}, {"frequency_cm-1": 233, "symmetry": "Eu (⊥ c)", "relative_intensity": 0, "raman_active": false, "kinetic_energy": "F 46%, Cu 29%, Zn 23%"}, {"frequency_cm-1": 237, "symmetry": "Eg", "relative_intensity": null, "raman_active": true, "kinetic_energy": "Cu 37%, F 36%, Zn 27%"}, {"frequency_cm-1": 239, "symmetry": "A2u (∥ c)", "relative_intensity": 0, "raman_active": false, "kinetic_energy": "Pd 29%, Cu 28%, F 24%"}, {"frequency_cm-1": 246, "symmetry": "A1g", "relative_intensity": null, "raman_active": true, "kinetic_energy": "F 100%"}, {"frequency_cm-1": 248, "symmetry": "A2g", "relative_intensity": null, "raman_active": false, "kinetic_energy": "F 69%, Cu 18%"}, {"frequency_cm-1": 253, "symmetry": "Eg", "relative_intensity": null, "raman_active": true, "kinetic_energy": "F 92%"}, {"frequency_cm-1": 271, "symmetry": "Eu (⊥ c)", "relative_intensity": 0, "raman_active": false, "kinetic_energy": "F 62%, Pd 17%"}, {"frequency_cm-1": 298, "symmetry": "Eg", "relative_intensity": null, "raman_active": true, "kinetic_energy": "F 98%"}, {"frequency_cm-1": 313, "symmetry": "Eu (⊥ c)", "relative_intensity": 0, "raman_active": false, "kinetic_energy": "F 92%"}, {"frequency_cm-1": 339, "symmetry": "A2g", "relative_intensity": null, "raman_active": false, "kinetic_energy": "F 85%", "motion": "stretches Zn–F and Cu–F"}, {"frequency_cm-1": 347, "symmetry": "A2u (∥ c)", "relative_intensity": 14, "raman_active": false, "kinetic_energy": "F 88%", "motion": "stretches Zn–F"}, {"frequency_cm-1": 357, "symmetry": "Eu (⊥ c)", "relative_intensity": 100, "raman_active": false, "kinetic_energy": "F 76%", "motion": "stretches Zn–F and Cu–F"}, {"frequency_cm-1": 358, "symmetry": "Eg", "relative_intensity": null, "raman_active": true, "kinetic_energy": "F 77%", "motion": "stretches Zn–F and Cu–F"}, {"frequency_cm-1": 373, "symmetry": "A2u (∥ c)", "relative_intensity": 35, "raman_active": false, "kinetic_energy": "F 80%, Cu 17%", "motion": "stretches Cu–F"}, {"frequency_cm-1": 390, "symmetry": "A1g", "relative_intensity": null, "raman_active": true, "kinetic_energy": "F 100%"}, {"frequency_cm-1": 404, "symmetry": "A1u", "relative_intensity": null, "raman_active": false, "kinetic_energy": "F 100%"}, {"frequency_cm-1": 418, "symmetry": "Eg", "relative_intensity": null, "raman_active": true, "kinetic_energy": "F 88%", "motion": "stretches Cu–F and Zn–F"}, {"frequency_cm-1": 429, "symmetry": "Eu (⊥ c)", "relative_intensity": 2, "raman_active": false, "kinetic_energy": "F 88%", "motion": "stretches Cu–F and Zn–F"}, {"frequency_cm-1": 463, "symmetry": "A2g", "relative_intensity": null, "raman_active": false, "kinetic_energy": "F 80%", "motion": "stretches Cu–F"}, {"frequency_cm-1": 464, "symmetry": "A1g", "relative_intensity": null, "raman_active": true, "kinetic_energy": "F 100%"}, {"frequency_cm-1": 468, "symmetry": "A1u", "relative_intensity": null, "raman_active": false, "kinetic_energy": "F 93%"}]}, "structure": {"cell": {"a": 5.237, "c": 9.222}, "sites": [["Cu", "2c", "1/3", "2/3", 0.25], ["Zn", "2d", "2/3", "1/3", 0.25], ["Pd", "2b", 0, 0, 0], ["F", "12i", 0.002, 0.3471, 0.1334]], "relaxed_in": "r²SCAN", "starting_structure": "a calculated one from the Alexandria database"}, "ground_state": {"method": "r²SCAN", "program": "dft", "energy_above_hull_meV_per_atom": 34, "magnetic_order": "ferrimagnetic", "kind_of_order_is_decided_in_this_method": false}, "notes_on_the_results": {"notes": ["The Born charges, as means over directions and each element's atoms, are 2.18 for Cu, 2.35 for Zn, 2.42 for Pd and −1.16 for F. A line's dipole needn't follow from the mean Born charges, since their principal values run from −1.79 to −0.60 for F.", "The remaining notes are on the crystal's structure and ground state.", "The magnetic order is undecided, since the lowest states are too close to rank with confidence.", "A distortion to a lower symmetry strains the crystal by up to 2.9% and shifts atoms by up to 0.07 Å, which is averaged out in the structure that is given.", "Without a U, the gap in r²SCAN of a compound with moments on an open d shell can be several times too narrow."]}, "run_times": {"this_property": ["r²SCAN finite-difference Γ-point phonons with their ground state (18 atoms, 160 k-points, spin-polarised): 15 min on 16 vCPUs (Intel Xeon).", "r²SCAN single point with Berry-phase polarisation, 28 runs (18 atoms, 256 k-points, spin-polarised): 23 s to 2.5 min each on 16 vCPUs, summing to 38 min.", "HSE06 single point (18 atoms, 40 k-points, spin-polarised): 1.8 min on 16 vCPUs (Intel Xeon).", "HSE06 DFPT permittivity and Born charges with their ground state (18 atoms, 40 k-points, further k-points of its own for the field's response, spin-polarised): 8.5 min on 32 vCPUs (Intel Xeon).", "Together these used 19 vCPU-hours."]}}